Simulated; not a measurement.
{"formula": "ScPt2Ge", "space_group": "Cmcm", "property": "optical response and colour of a metal", "method": {"name": "r²SCAN", "program": "dft", "known_error": "In our tests on 21 metals, its reflectance near 633 nm missed the measured one by 4 percentage points in the median, but by 19 to 28 in copper, TiN and AuAl₂, and in an earlier test by 38 in VN."}, "notes": ["The spectrum is that of independent particles, without local fields or spin–orbit coupling. The free electrons' damping isn't calculated, but taken as 0.1 eV. The transitions between bands are smeared by 0.1 eV, and their lifetimes, which would smooth peaks and dips, are left out.", "A reflectance is a flat surface's at normal incidence, and the colour is that of its mirror reflection in daylight. They and ε are means over polarisations. The film is free-standing and has that mean ε, and the sunlight is AM1.5G. The sphere is far smaller than the wavelength, and a value for a range is a mean over photon energy.", "The lowest plasmon is taken as the first energy at which ε₁ rises through zero with an ε₂ under 2, or under 5 if that zero is sharp. The strongest peak of energy loss can lie far higher. Over 8 eV ε₁ often grazes zero, so the plasmon can be many eV wide, and another zero could have counted. Its energy hasn't been tested against measurement."], "values": {"unscreened_plasma_energy_of_free_electrons_eV": 3.84, "least_unscreened_plasma_energy_over_polarisations_eV": 2.42, "polarisation_of_plasmon_and_onset": "along a", "lowest_plasmon_eV": 13.9, "interband_onset_eV": null, "reflectance_percent": {"450 nm": 50, "550 nm": 49, "633 nm": 49, "650 nm": 49}, "permittivity_at_633_nm": {"ε1": 11, "ε2": 21}, "interband_ε2": {"0.5 eV": 9.5, "0.75 eV": 13, "1 eV": 20, "1.25 eV": 15, "1.5 eV": 16, "2 eV": 21, "3 eV": 16, "5 eV": 9.9}, "colour_CIELAB": {"L*": 76, "a*": 0, "b*": -1, "C*": 1}, "sunlight_absorbed_by_an_opaque_piece_percent": 50, "daylight_through_a_10_nm_film_percent": 21, "width_of_hyperbolic_range_eV": 0.34, "absorption_of_a_small_sphere_in_water_um2_per_um3": {"400 to 700 nm": 11, "700 to 1350 nm": 5.2}, "mean_interband_ε2_from_800_to_2500_nm": 15}, "structure": {"cell": {"a": 3.649, "b": 10.269, "c": 7.103}, "sites": [["Sc", "4c", 0, 0.0389, 0.25], ["Pt", "8f", 0, 0.369, 0.0496], ["Ge", "4c", 0, 0.7596, 0.25]], "relaxed_in": "r²SCAN", "starting_structure": "a calculated one from the Open Quantum Materials Database"}, "ground_state": {"method": "r²SCAN", "program": "dft", "energy_above_hull_meV_per_atom": 0, "magnetic_order": "none"}, "notes_on_the_results": {"notes": ["The free electrons' plasma energy is 3.84 eV (5.1 along a, 2.4 along b and 3.5 along c). The plasmon is given for light polarised along a, where the crystal conducts best. That polarisation's ε₁ first rises through zero at 1.24 eV, but with an ε₂ of 12 that is too damped to count as a plasmon. The lowest zero that is sharp, or has little loss, is the plasmon at 13.90 eV.", "Up to 8 eV, the mean ε₂ of the transitions between bands has local peaks of 20 at 1.0 eV and 21 at 2.0 eV. For light polarised along a, the ε₂ of the transitions between bands is already over 1 at 0.3 eV, the lowest energy that is looked at, so no onset is given. A clear window, in which it stays under 1 just above the plasmon, is looked for only where the plasmon lies under 5 eV.", "At 633 nm, by axis, ε is 8.2 + 15i along a, 13 + 29i along b and 13 + 18i along c. Depending on the polarisation, it reflects 44% along a, 55% along b and 47% along c, a contrast of 12 points by the unrounded values.", "The absorption of a small sphere of it in water has no strong, clear peak between 0.5 and 5 eV, but rises to 48 μm² per μm³ by 5 eV. The sphere's plasmon needs ε₁ near −3.5 and a small ε₂.", "From 0.49 eV to 0.83 eV the crystal is hyperbolic: ε₁ is negative for one polarisation and positive for another, and in both larger in size than ε₂. The loss matters least at 0.60 eV, where ε is −49 + 23i along a, 20 + 13i along b and −3.8 + 16i along c. Its lower end is set by the positive ε₁, and just beyond it ε is 11 + 12i along b. Its upper end is set by the negative ε₁, and just beyond it ε is −16 + 16i along a."]}, "run_times": {"this_property": ["r²SCAN single point with independent-particle optics (8 atoms, 432 k-points, 216-point k-mesh for the optics, 134 bands, k·p interpolation between the k-points): 1.9 min on 4 vCPUs (AMD EPYC)."]}}